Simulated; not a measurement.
{"formula": "CaLa4Ga5", "space_group": "P4/mmm", "property": "plasma frequency and Fermi velocity", "method": {"name": "r²SCAN", "program": "The DFT code and BoltzTraP2 26.3.1", "known_error": "In our tests on 28 metals, its plasma frequencies missed the measured ones by 13% in the median and were mostly too high, most of all in the magnets Fe and FeSn, at 1.7 and 2.6 times the measured."}, "notes": ["BoltzTraP2 interpolated the bands from 220 irreducible k-points. The sums over the Fermi surface are at 300 K, without spin–orbit coupling. The plasma frequency is Drude's, unscreened. All electrons are taken to have one mean free path λ, which isn't calculated. Correlations that make electrons heavier are left out."], "values": {"plasma_frequency_eV": 3.58, "rms_fermi_velocity_1e5_m_per_s": 5.3, "resistivity_times_mean_free_path_1e-16_ohm_m2": 23.3, "lowest_plasma_frequency_eV": 3.14, "highest_plasma_frequency_eV": 3.78, "resistivity_times_mean_free_path_along_best_axis_1e-16_ohm_m2": 20.1, "resistivity_times_mean_free_path_along_worst_axis_1e-16_ohm_m2": 33.7}, "structure": {"cell": {"a": 3.744, "c": 18.815}, "sites": [["Ca", "1a", 0, 0, 0], ["La", "2g", 0, 0, 0.1941], ["La", "2g", 0, 0, 0.399], ["Ga", "1d", 0.5, 0.5, 0.5], ["Ga", "2h", 0.5, 0.5, 0.0933], ["Ga", "2h", 0.5, 0.5, 0.2987]], "relaxed_in": "r²SCAN", "starting_structure": "a calculated one from the Alexandria database"}, "ground_state": {"method": "r²SCAN", "program": "dft", "energy_above_hull_meV_per_atom": 90, "magnetic_order": "none"}, "notes_on_the_results": {"notes": ["The plasma frequency is 3.78 eV in the ab plane and 3.14 along c, with a root mean square of 3.58. On their own k-mesh, these sums have 0.46 states per eV and atom at the Fermi level.", "The resistivity times λ is 20.1 × 10⁻¹⁶ Ω m² in the ab plane and 33.7 along c, with a harmonic mean of 23.3."]}, "run_times": {"this_property": ["r²SCAN single point with band energies (10 atoms, 256 k-points, bands at 45 k-points): 24 s on 4 vCPUs (AMD EPYC).", "r²SCAN single point with band energies, 4 runs (10 atoms, 256 k-points): from 12 s (bands at 220 k-points) to 28 s (bands at 320 k-points) on 16 vCPUs (AMD EPYC), summing to 77 s.", "BoltzTraP2, band interpolation and Boltzmann transport, 3 runs (10 atoms): from 8 s (9 bands, 45 irreducible k-points) to 10 s (10 bands, 220 irreducible k-points) on 4 vCPUs (AMD EPYC), summing to 28 s.", "Together these used 24 vCPU-minutes."]}}